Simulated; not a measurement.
{"formula": "ZnS", "space_group": "P6_3mc", "property": "Bader charges", "method": {"name": "r²SCAN, with Bader's analysis of the density", "program": "our DFT code", "known_error": "In our tests on over 100 crystals, our DFT code's and VASP's mean charges of an element differed by 0.01 e in the median, and by about 0.3 e at most, in perchlorates, where our DFT code's match a calculation with all the electrons."}, "notes": ["A Bader charge is not an oxidation state: in a salt it's usually smaller, and in an alloy it also counts how the atoms share the space.", "Our own script averages the atoms' charges, and gives any maximum of the density on a bond between two like atoms of a non-metal or metalloid to those atoms.", "The remaining notes are on the crystal's structure and ground state.", "The gap in r²SCAN is typically 20 to 30% too narrow, by our tests."], "values": {"mean_charges_e": {"Zn": 0.97, "S": -0.97}, "mean_basin_volumes_Å3": {"Zn": 13.1, "S": 26.0}}, "structure": {"cell": {"a": 3.809, "c": 18.688}, "sites": [["Zn", "2a", 0, 0, 0], ["Zn", "2b", "1/3", "2/3", 0.1668], ["Zn", "2b", "1/3", "2/3", 0.8332], ["S", "2a", 0, 0, 0.1251], ["S", "2b", "1/3", "2/3", 0.2916], ["S", "2b", "1/3", "2/3", 0.9581]], "relaxed_in": "r²SCAN", "starting_structure": "a calculated one from the Materials Project"}, "ground_state": {"method": "r²SCAN", "program": "our DFT code", "energy_above_hull_meV_per_atom": 0, "magnetic_order": "none"}, "run_times": {"this_property": ["Our DFT code, r²SCAN single point with Bader charges (12 atoms, 200 k-points): 24 s on 4 vCPUs (Intel Xeon)."]}}